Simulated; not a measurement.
{"formula": "Ca2P2S6", "space_group": "P2_1/c", "property": "relaxed structure and formation energy", "method": {"name": "r²SCAN", "program": "dft", "known_error": "On compounds other than oxides and halides in our tests, it missed measured formation enthalpies by 0.06 eV per atom and volumes by 1.6% on average."}, "notes": ["A learned potential took the relaxation's first steps, and DFT finished it. No distortion of lower symmetry was looked for, except any that an order of spins or orbitals brings, so the crystal may be unstable against one.", "The hull is built from a list of measured and predicted phases of these elements, in the same method. Most of those were relaxed by a learned potential and then loosely by DFT, which in a few left the potential's cell as it was.", "A label such as S1 counts that element's sites, in the structure's order.", "The gap in r²SCAN is typically 20 to 30% too narrow, by our tests."], "structure": {"cell": {"a": 6.573, "b": 7.32, "c": 11.134, "beta": 124.06}, "sites": [["Ca", "4e", 0.213, 0.1192, 0.2523], ["P", "4e", 0.1354, 0.6086, 0.066], ["S", "4e", 0.0796, 0.1937, 0.9325], ["S", "4e", 0.2752, 0.6931, 0.9532], ["S", "4e", 0.3833, 0.0069, 0.7592]], "relaxed_in": "r²SCAN", "before_relaxation": {"source": "a calculated one from the Materials Project", "space_group": "P2_1/c", "cell": {"a": 6.58, "b": 7.325, "c": 11.129, "beta": 124.18}, "sites": [["Ca", "4e", 0.2139, 0.1188, 0.2524], ["P", "4e", 0.1347, 0.6084, 0.0661], ["S", "4e", 0.0801, 0.1944, 0.9332], ["S", "4e", 0.2747, 0.6922, 0.9539], ["S", "4e", 0.3817, 0.006, 0.7596]]}}, "values": {"formation_energy_eV_per_atom": -1.247, "energy_above_hull_meV_per_atom": 0, "cohesive_energy_eV_per_atom": 4.11, "band_gap_eV": 3.52, "gap_is_direct": false, "least_direct_gap_eV": 3.53, "density_g_per_cm3": 2.5, "volume_Å3_per_atom": 22.19, "magnetic_order": "none", "dimensions_of_bonding": 3, "is_polar": false, "nearest_neighbours_Å": {"P–S": 2.02, "Ca–S": 2.88}, "neighbours": {"Ca": "8 S at 2.88 to 3.20 Å", "P": "3 S (2 at 2.02 and 1 at 2.03 Å) and 1 P at 2.22 Å", "S1": "1 P at 2.03 Å and 3 Ca (1 at 2.94, 1 at 2.96 and 1 at 3.20 Å)", "S2": "1 P at 2.02 Å and 3 Ca (1 at 3.03, 1 at 3.06 and 1 at 3.16 Å)", "S3": "1 P at 2.02 Å and 2 Ca at 2.88 and 2.94 Å"}, "shortest_distances_of_other_pairs_Å": {"Ca–P": 3.56}, "lowest_mixture_of_other_formulas": [{"formula": "CaS", "space_group": "Fm-3m", "share_of_atoms": 0.4, "formation_energy_eV_per_atom": -2.461, "structure_is_from": "the Materials Project"}, {"formula": "P4S9", "space_group": "P2_1/c", "share_of_atoms": 0.325, "formation_energy_eV_per_atom": -0.225, "structure_is_from": "the Materials Project"}, {"formula": "P4S7", "space_group": "P2_1/c", "share_of_atoms": 0.275, "formation_energy_eV_per_atom": -0.229, "structure_is_from": "the Materials Project"}], "energy_above_that_mixture_meV_per_atom": -126}, "notes_on_the_results": {"notes": ["The formation energy is relative to fcc Ca, black P (measured enthalpies start from red P or else from white P, which lies higher) and orthorhombic S₈.", "Learned potentials relaxed some other structures of this formula and put them higher, and DFT didn't calculate them. The nearest is in space group C2/m, and is estimated to lie about 60 meV per atom higher.", "The relaxed crystal is itself among the listed phases, one from the Materials Project, and the Materials Project or the COD lists a sample in its space group.", "No moments survive from a start with parallel spins.", "The band gap is indirect, from a point near k = (0.48, 0.29, −0.33) to the zone-boundary point k = (0.5, 0, 0). The least direct gap lies at the zone-boundary point k = (0.5, 0, 0). Here k is in the reciprocal axes of the conventional cell."]}, "run_times": {"relaxation_and_ground_state": ["r²SCAN single point, 2 runs (20 atoms): 16 s (96 k-points) and 21 s (24 k-points, spin-polarised) on 4 vCPUs (AMD EPYC 9R45).", "r²SCAN relaxation (20 atoms, 24 k-points, 5 steps): 27 s on 4 vCPUs (AMD EPYC 9R45).", "r²SCAN single point with band energies, 2 runs (20 atoms, 24 k-points): 12 s (bands at 15 k-points) and 23 s (bands at 75 k-points) on 4 vCPUs.", "r²SCAN single point with band energies (20 atoms, 24 k-points, bands at 36 k-points): 3 s on one H100 GPU.", "Together these used 6.6 vCPU-minutes and 3 s of an H100."]}}